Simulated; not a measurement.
{"formula": "ZrFe5B2", "space_group": "Immm", "property": "orbital make-up of the electronic states", "method": {"name": "r²SCAN, with Löwdin's projections of the states", "program": "our DFT code", "known_error": "In our tests on 61 crystals, our DFT code and VASP agreed within 0.05 eV on a centre and 1 point on a share nine times in ten, but another choice of orbitals often changes a share by 10 to 60% of itself, and typically moves a centre by 0.1 eV, or by 0.3 for an early metal's d and 0.7 for a metal's p."}, "notes": ["Our DFT code projects the states on free atoms' orbitals, made orthogonal by Löwdin's method, and our own script averages over energy, so counts and shares are approximate.", "A shell's centre is the mean energy of the middle 80% of its filled states, over all its element's atoms, and its marks are the means around their 10% and 90% points. Its count includes its share of the bonds, so a formally empty shell has one too.", "Energies are from the Fermi level, and states are counted down to −12 eV, or −17 for Zr 4d and B 2p. A shell may have gaps between its marks, so its centre is a mean and needn't be a level. Weight in a distant band can pull a mark far out, and the centre too.", "Densities of states are of both spins, and are converged to about 5%, except beside narrow peaks and in dips. Those at the Fermi level are averaged over about 0.1 eV, so beside a steep edge they take in its tail.", "The rest of the states lies in shells that aren't named, such as most elements' outer s, or in no orbital, as between the atoms. Most metals' empty p shells aren't projected on, so their neighbours' counts and shares take in part of that weight.", "The remaining notes are on the crystal's structure and ground state.", "r²SCAN puts the magnetic metals Cr, Fe and Co too low in energy beside many of their compounds, so one that has been made can seem unstable, most of all where that element is among its competing phases.", "r²SCAN can give a metal moments that are too large, or that the real one lacks, and can choose the wrong order."], "structure": {"cell": {"a": 3.209, "b": 6.583, "c": 8.473}, "sites": [["Zr", "2a", 0, 0, 0], ["Fe", "2d", 0.5, 0, 0.5], ["Fe", "8l", 0, 0.1862, 0.3404], ["B", "4j", 0.5, 0, 0.2402]], "relaxed_in": "r²SCAN", "starting_structure": "a guess, made by putting other elements into a known structure and scaling its cell"}, "values": {"filled_shells": {"Zr 4d": {"electrons_per_atom": 3.1, "centre_eV": -2.66, "lower_mark_eV": -6.3, "upper_mark_eV": -0.7}, "Fe 3d": {"electrons_per_atom": 6.7, "centre_eV": -2.82, "lower_mark_eV": -5.0, "upper_mark_eV": -1.0}, "B 2p": {"electrons_per_atom": 2.8, "centre_eV": -3.98, "lower_mark_eV": -6.1, "upper_mark_eV": -1.4}}, "states_at_the_fermi_level_per_eV_per_atom": 0.31, "mean_states_per_eV_per_atom_in_ranges_from_the_fermi_level": {"−1.5 to 0 eV": 0.69, "−0.3 to 0 eV": 0.32, "0 to 0.3 eV": 0.37, "0 to 1.5 eV": 0.72}, "shares_at_the_fermi_level_percent": {"Fe 3d": 65, "Zr 4d": 15, "B 2p": 11, "the rest": 9}, "states_at_the_fermi_level_per_eV_per_atom_of_its_element": {"Zr 4d": 0.37, "Fe 3d": 0.32, "B 2p": 0.13}}, "ground_state": {"method": "r²SCAN", "program": "our DFT code", "energy_above_hull_meV_per_atom": 108, "magnetic_order": "ferromagnetic"}, "notes_on_the_results": {"notes": ["Within 1.5 eV of the Fermi level the density of states, per eV and atom and averaged over about 0.1 eV, is highest (1.07) at −1.40 eV. Within 1.5 eV of the Fermi level it is lowest (0.30) at −0.05 eV."]}, "run_times": {"this_property": ["Our DFT code, r²SCAN single point with density of states (8 atoms, 12×12×12 k-mesh, 23×23×23 k-mesh for the density of states, spin-polarised): 3.5 min on 16 vCPUs (Intel Xeon)."]}}